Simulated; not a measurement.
{"step": "NbBr2* → NbBr* + Br*", "face": "NbSi₂(10-12)", "about": "Part of a network of reactions for the thermal atomic layer deposition of NbSi2 on itself. The slab was cut from the crystal at rev-vdW-DF2's lattice (a = 4.810, c = 6.607 Å), and is 7.6 Å thick, with its lowest 52% of atoms held and Si outermost. In rev-vdW-DF2 it had the lowest surface energy, by only 1 to 3%, of 24 endings of 6 low-index faces that aren't polar, each in its smallest cell, at chemical potentials midway between those of the film's equilibria with its two neighbouring solids. In rev-vdW-DF2's tests of this slab with Cl, CO and an adatom, a finer k-mesh than the energies' moved an energy of adsorption by up to 0.006 eV (0.5%), a wider cell (where the site was the same) by 0.01 eV (1.0%), and more held layers by 0.03 eV (2.5%), where the percentages are of those energies' mean size.", "method": "Plane-wave PAW DFT in our DFT code. rev-vdW-DF2 made the structures and vibrations, from starts that learned potentials proposed, and r²SCAN+rVV10, optB88-vdW and RPBE are single points on those structures. optB88-vdW is close kin to rev-vdW-DF2, so their agreement shows little, and RPBE has no dispersion, so it binds large fragments too weakly. A star marks what is adsorbed. Each fragment is alone in its cell on a clean face, where a film that grows is crowded and rough. Energies are electronic, with no zero-point energy unless they say so. The slab is Nb27Si60, with its lowest 45 atoms held, in a cell of 1.53 nm² by 25 Å, with a dipole correction. Its k-mesh is 2×2 shifted for structures and 3×3 shifted for energies, which are extrapolated from a Gaussian smearing of 0.2 eV. Each energy had a search for lower electronic states. rev-vdW-DF2's also tested for a magnet, and the other methods have spin only where it found one. Wavenumbers are with the slab held still, so by the reduced mass the stretch of a bond to one of its atoms is too low, by up to about half where that atom is much the lighter. Reactants and products are each at their lowest found, and apart, from runs that aren't among those timed here. Atoms count as bonded within 1.22 times the sum of their covalent radii plus 0.1 Å, and hollows of different stacking aren't told apart.", "search": "The learned potential PET-MAD began 18 scans and 40 guesses with the bonds half made, and refined the lowest, which it also tried at 24 other places. Another learned potential climbed from 32 copies of the lowest tops. DFT tried 3 of the lowest paths, and a lower one may exist. Moves between sites and conformers are taken to be faster than the step. One calculator jumped between all these structures, which is the likely cause of any warning on its trajectory's energy.", "known_errors": ["Against 15 barriers of small molecules on Ru, Rh, Ir and NiAl, derived from measurements (three are those of functionals that match molecular beams, one of them RPBE), the mean absolute error was 0.41 eV (46% of the mean size) in rev-vdW-DF2, 0.50 (55%) in r²SCAN+rVV10, 0.35 (39%) in optB88-vdW and 0.16 (18%) in RPBE. On average rev-vdW-DF2 put the 7 from the gas 0.56 eV (77%) too low, the 5 splittings on the surface 0.29 eV (31%) too low and the 3 recombinations 0.28 eV (22%) too high. In rev-vdW-DF2, 29 differences between them of over 0.2 eV (0.87 on average) were 58% off, and 86% had the right sign. So rev-vdW-DF2 missed our pass mark (0.2 eV and 25%, with differences under 50% off and 85% right in sign). RPBE met it. Trends between faces are barely tested. No measured case had a halogen, a precursor or a large ligand, or was on Mo or a silicide.", "In all 26 whole reactions that were checked against tabulated enthalpies (of metal halides, carbonyls and RuO₄), all four methods put the way from the gaseous precursor to the film too far uphill, by a mean 1.6 to 1.9 eV a molecule (47% to 57% of the mean size). Their spread doesn't show this error, and how it's shared among the steps is unknown.", "A random 162 steps were searched again on PET-MAD alone, about three times as hard and from another seed. In rev-vdW-DF2 its top was over 0.1 eV lower (about 14% of a typical barrier) in 24, and that much higher in 11. Only 10 of the lower ones were converged saddles that lead to the products, and those were at most 0.5 eV lower.", "As a test of the program alone, VASP made r²SCAN+rVV10 single points on the same structures for 1099 steps of smaller fragments without spin. Its barriers differed from our DFT code's by a mean 0.004 eV (0.6% of their mean size), and by at most 0.03."], "outcome": "The top is a saddle that was converged on DFT's forces, with a negative curvature along its mode. DFT relaxations from its two sides gave the structures before and after it. Those could stop at 0.05 eV/Å, so either may be a shelf and no true minimum.", "top_above_the_reactants_eV": {"rev-vdW-DF2": 0.38, "r²SCAN+rVV10": 0.32, "optB88-vdW": 0.38, "RPBE": -0.09, "range": "0.47 eV, 161% of their mean size (0.06 eV without RPBE)"}, "reaction_energy_eV": {"rev-vdW-DF2": -0.02, "r²SCAN+rVV10": -0.15, "optB88-vdW": -0.01, "RPBE": -0.54, "range": "0.53 eV, 294% of their mean size (0.14 eV without RPBE)", "signs": "too near zero to tell"}, "rates": {"about": "By transition-state theory, at kT/h over the highest in free energy of the top and the two sides, with no tunnelling, diffusion or count of equivalent paths. Where two fragments meet, a constant is per site, and is to be multiplied by both coverages. The adsorbate's atoms vibrate harmonically on a rigid slab, with imaginary modes and those under 50 cm⁻¹ raised to that, which understates the entropy of what is loosely bound.", "°C": [200, 300, 400], "forward": {"rev-vdW-DF2_zero_point_change_to_the_top_eV": -0.01, "rev-vdW-DF2_prefactor_over_the_top_at_300_°C_per_s": "8.6e+12", "log10_rate_constant_per_s": {"rev-vdW-DF2": [9.0, 9.7, 10.2], "r²SCAN+rVV10": [9.6, 10.2, 10.6], "optB88-vdW": [9.0, 9.7, 10.2], "RPBE": [13.0, 13.1, 13.1], "range": [4.0, 3.4, 2.9], "range_without_RPBE": [0.6, 0.5, 0.4]}}, "backward": {"rev-vdW-DF2_zero_point_change_to_the_top_eV": -0.01, "rev-vdW-DF2_prefactor_over_the_top_at_300_°C_per_s": "2.7e+12", "log10_rate_constant_per_s": {"rev-vdW-DF2": [8.3, 9.0, 9.5], "r²SCAN+rVV10": [7.4, 8.3, 8.9], "optB88-vdW": [8.4, 9.1, 9.6], "RPBE": [6.7, 7.8, 8.6], "range": [1.7, 1.3, 1.0], "range_without_RPBE": [1.0, 0.8, 0.7]}}}, "in_rev-vdW-DF2": {"apart": {"NbBr2*": "Nb to 3 Nb and 3 Si; Br to 1 Nb; Br to 2 Nb", "NbBr*": "Nb to 2 Nb and 5 Si", "Br*": "Br to 1 Nb and 1 Si"}, "along_the_path": {"before": {"eV_against_the_top_on_the_structures_mesh": -0.25, "parting_Nb1–Br3_Å": 2.7, "bonded": "Nb to 2 Nb and 5 Si; Br to 1 Nb"}, "top": {"eV_against_the_top_on_the_structures_mesh": 0.0, "parting_Nb1–Br3_Å": 3.42, "bonded": "Nb to 2 Nb and 5 Si; Br to 1 Nb and 1 Si"}, "after": {"eV_against_the_top_on_the_structures_mesh": -0.21, "parting_Nb1–Br3_Å": 4.31, "bonded": "Nb to 2 Nb and 5 Si; Br to 2 Nb"}}, "at_the_top": {"bonds_to_the_slab_Å": {"Nb1–Si(s)": [2.57, 2.57, 2.65, 2.66, 2.75], "Nb1–Nb(s)": [3.19, 3.2], "Br3–Si(s)": [2.54], "Br3–Nb(s)": [2.79]}, "own_bonds_Å": {"Nb1–Br2": 2.48}, "bader_charge_e": -0.03, "bader_charges_e": {"Nb1": 1.01, "Br2": -0.52, "Br3": -0.52}, "work_function_eV": {"clean": 4.98, "with_it": 5.17}, "d_band_centre_of_the_bonded_atoms_when_clean_eV": 0.64, "largest_move_of_a_slab_atom_Å": 0.32, "wavenumbers_cm-1": "22i 26 35 65 125 132 135 187 293", "structure_Å": "Nb1 0.00 0.00 0.93; Br2 0.45 -0.58 3.29; Br3 -0.82 3.22 1.73; Si(s) -0.19 0.16 -1.63; Nb(s) 0.55 2.73 -0.66; Nb(s) -2.62 -0.81 -0.70; Si(s) 1.64 -1.39 -0.64; Si(s) 2.30 0.94 -0.01; Si(s) -0.76 -2.47 -0.02; Si(s) -1.84 1.58 0.08"}}, "notes": ["In RPBE the top lies below the reactants or the products, so the barrier is only the rise to the higher of those."], "doubts": ["Some of these results are doubtful; see the notes after them."], "notes_on_the_results": {"doubts": ["NbBr2* moves an atom of the slab by 1.58 Å, so it doesn't simply lie on the face as that was cut."]}, "run_times": ["a search for a fragment's poses with the learned potential PET-MAD (90 atoms): 429 s on 16 vCPUs (AMD EPYC).", "a search for a step's saddles with the learned potential PET-MAD (90 atoms): 679 s on 16 vCPUs (Intel Xeon).", "rev-vdW-DF2 search for a saddle and its ends in our DFT code, with the learned potential PET-MAD choosing the steps (90 atoms): 619 s on 16 vCPUs (AMD EPYC).", "rev-vdW-DF2 relaxation of a slab in our DFT code (87 atoms): 33 s on 16 vCPUs (AMD EPYC).", "rev-vdW-DF2 single point on a slab in our DFT code, with a search for lower electronic states, 3 runs (87 to 90 atoms): 16 to 179 s each on 16 vCPUs (AMD EPYC).", "r²SCAN+rVV10 single point on a slab in our DFT code, with a search for lower electronic states, 2 runs (87 to 90 atoms): 89 to 126 s each on 16 vCPUs (AMD EPYC).", "optB88-vdW single point on a slab in our DFT code, with a search for lower electronic states, 2 runs (87 to 90 atoms): 48 to 51 s each on 16 vCPUs (AMD EPYC).", "RPBE single point on a slab in our DFT code, with a search for lower electronic states, 2 runs (87 to 90 atoms): 24 to 37 s each on 16 vCPUs (AMD EPYC).", "searches for saddles and their ends with a learned potential, and not DFT (90 atoms): 19 s on one shared H100.", "rev-vdW-DF2 force constants of an adsorbate by finite differences in our DFT code (90 atoms): 240 s on 16 vCPUs (AMD EPYC)."]}